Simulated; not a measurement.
{"formula": "Ce3Pt3InSn2", "space_group": "Amm2", "property": "orbital make-up of the electronic states", "method": {"name": "r²SCAN, with Löwdin's projections of the states", "program": "our DFT code", "known_error": "In our tests on 61 crystals, our DFT code and VASP agreed within 0.05 eV on a centre and 1 point on a share nine times in ten, but another choice of orbitals often changes a share by 10 to 60% of itself, and typically moves a centre by 0.1 eV, or by 0.3 for an early metal's d and 0.7 for a metal's p."}, "notes": ["Our DFT code projects the states on free atoms' orbitals, made orthogonal by Löwdin's method, and our own script averages over energy, so counts and shares are approximate.", "A shell's centre is the mean energy of the middle 80% of its filled states, over all its element's atoms, and its marks are the means around their 10% and 90% points. Its count includes its share of the bonds, so a formally empty shell has one too.", "Energies are from the Fermi level, and states are counted down to −12 eV, or −17 for Ce 5d, In 5s, In 5p, Sn 5s and Sn 5p. A shell may have gaps between its marks, so its centre is a mean and needn't be a level. Weight in a distant band can pull a mark far out, and the centre too.", "Densities of states are of both spins, and are converged to about 5%, except beside narrow peaks and in dips. Those at the Fermi level are averaged over about 0.1 eV, so beside a steep edge they take in its tail.", "The rest of the states lies in shells that aren't named, such as most elements' outer s, or in no orbital, as between the atoms. Most metals' empty p shells aren't projected on, so their neighbours' counts and shares take in part of that weight.", "The d shell of Ce is wide enough to take in part of the neighbours' states, so its weight in the filled states and at the Fermi level can be too high.", "The remaining notes are on the crystal's structure and ground state.", "r²SCAN leaves the 4f electron of trivalent Ce at the Fermi level, which can make an insulator a metal. A partly filled 4f shell has several states in r²SCAN, and a calculation can end in one that is up to 0.1 eV per atom above the lowest.", "r²SCAN can give a metal moments that are too large, or that the real one lacks, and can choose the wrong order."], "caution": "The crystal's structure or ground state is in some doubt; see the notes after the results.", "structure": {"cell": {"a": 4.156, "b": 13.166, "c": 7.608}, "sites": [["Ce", "2a", 0, 0, 0], ["Ce", "4d", 0, 0.2069, 0.375], ["Pt", "2a", 0, 0, 0.5884], ["Pt", "4e", 0.5, 0.1664, 0.0827], ["In", "2b", 0.5, 0, 0.3339], ["Sn", "4e", 0.5, 0.1248, 0.7062]], "relaxed_in": "r²SCAN", "starting_structure": "a calculated one from the Open Quantum Materials Database"}, "values": {"filled_shells": {"Ce 5d": {"electrons_per_atom": 2.2, "centre_eV": -2.71, "lower_mark_eV": -6.1, "upper_mark_eV": -0.4}, "Ce 4f": {"electrons_per_atom": 1.2, "centre_eV": -0.25, "lower_mark_eV": -2.1, "upper_mark_eV": -0.1}, "Pt 5d": {"electrons_per_atom": 8.9, "centre_eV": -3.57, "lower_mark_eV": -4.5, "upper_mark_eV": -2.4}, "In 5s": {"electrons_per_atom": 1.1, "centre_eV": -5.74, "lower_mark_eV": -7.5, "upper_mark_eV": -2.0}, "In 5p": {"electrons_per_atom": 2.1, "centre_eV": -2.52, "lower_mark_eV": -6.0, "upper_mark_eV": -0.4}, "Sn 5s": {"electrons_per_atom": 1.3, "centre_eV": -7.68, "lower_mark_eV": -9.4, "upper_mark_eV": -2.8}, "Sn 5p": {"electrons_per_atom": 2.7, "centre_eV": -2.9, "lower_mark_eV": -5.6, "upper_mark_eV": -0.6}}, "states_at_the_fermi_level_per_eV_per_atom": 0.79, "mean_states_per_eV_per_atom_in_ranges_from_the_fermi_level": {"−1.5 to 0 eV": 0.75, "−0.3 to 0 eV": 1.26, "0 to 0.3 eV": 0.38, "0 to 1.5 eV": 1.35}, "shares_at_the_fermi_level_percent": {"Ce 4f": 74, "Ce 5d": 12, "Sn 5p": 4, "Pt 5d": 3, "In 5p": 2, "the rest": 4}, "states_at_the_fermi_level_per_eV_per_atom_of_its_element": {"Ce 5d": 0.28, "Ce 4f": 1.76, "Pt 5d": 0.066, "In 5s": 0.013, "In 5p": 0.17, "Sn 5s": 0.012, "Sn 5p": 0.14}}, "ground_state": {"method": "r²SCAN", "program": "our DFT code", "energy_above_hull_meV_per_atom": 0, "magnetic_order": "antiferromagnetic", "kind_of_order_is_decided_in_this_method": false}, "notes_on_the_results": {"notes": ["Within 1.5 eV of the Fermi level the density of states, per eV and atom and averaged over about 0.1 eV, is highest (4.51) at the upper end of that range. Within 1.5 eV of the Fermi level it is lowest (0.29) at +0.35 eV.", "These states are calculated without spin–orbit coupling, which would split Ce 4f, In 5p, Pt 5d and Sn 5p.", "The remaining notes are on the crystal's structure and ground state.", "The magnetic order is undecided, since the lowest states are too close to rank with confidence.", "Spin–orbit coupling takes the ground state's density of states at the Fermi level from 0.79 to 0.99 per eV per atom. So large a change may come from a sharp peak, and is then unreliable."]}, "run_times": {"this_property": ["Our DFT code, r²SCAN single point with density of states (18 atoms, 6×6×6 k-mesh, 10×10×10 k-mesh for the density of states, spin-polarised): 4.4 min on 16 vCPUs (AMD EPYC)."]}}